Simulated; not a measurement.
{"formula": "Nb4AlC2As", "space_group": "P-6m2", "property": "electric field gradients and quadrupole couplings", "method": {"name": "r²SCAN", "program": "dft", "known_error": "In our tests on 74 crystals, 83 quadrupole couplings of various elements lay typically 10% from the measured ones, and within 25% four times in five, though small ones can be far off."}, "notes": ["The gradients are for atoms at rest. Vzz is the tensor's principal value of largest size. A coupling is the size of eQVzz/h, for the isotope's tabulated quadrupole moment Q (Stone, IAEA, INDC(NDS)-0833, 2021). A site's number counts its element's sites in the structure's order.", "At Nb1, Nb2, Al and C, a coarser mesh of k-points may change the gradient by up to a quarter, or by 0.04 × 10²¹ V/m² where it is small."], "values": {"sites": {"Nb1": {"Vzz_1e21_V_per_m2": 0.58, "asymmetry": 0.0, "isotope": "93Nb", "quadrupole_coupling_size_MHz": 4.46, "highest_NQR_line_MHz": 0.743}, "Nb2": {"Vzz_1e21_V_per_m2": 2.77, "asymmetry": 0.0, "isotope": "93Nb", "quadrupole_coupling_size_MHz": 21.4, "highest_NQR_line_MHz": 3.57}, "Al": {"Vzz_1e21_V_per_m2": -4.36, "asymmetry": 0.0, "isotope": "27Al", "quadrupole_coupling_size_MHz": 15.4, "highest_NQR_line_MHz": 4.63}, "C": {"Vzz_1e21_V_per_m2": 0.14, "asymmetry": 0.0}, "As": {"Vzz_1e21_V_per_m2": -4.95, "asymmetry": 0.0, "Vzz_axis": "along c", "isotope": "75As", "quadrupole_coupling_size_MHz": 37.2, "highest_NQR_line_MHz": 18.6}}}, "structure": {"cell": {"a": 3.23, "c": 12.856}, "sites": [["Nb", "2g", 0, 0, 0.3535], ["Nb", "2h", "1/3", "2/3", 0.17], ["Al", "1a", 0, 0, 0], ["C", "2i", "2/3", "1/3", 0.2598], ["As", "1d", "1/3", "2/3", 0.5]], "relaxed_in": "r²SCAN", "starting_structure": "a calculated one from the Open Quantum Materials Database"}, "ground_state": {"method": "r²SCAN", "program": "dft", "energy_above_hull_meV_per_atom": 35, "magnetic_order": "none"}, "notes_on_the_results": {"notes": ["By Löwdin's projections, As's p orbital along the axis of Vzz holds 1.28 electrons, and the two across it 1.18 each on average. These counts move charge from anions to cations, so they compare only between sites with like neighbours, and to about 0.03 electron. In our tests an imbalance of under 0.2 electron followed the gradient poorly."]}, "run_times": {"this_property": ["r²SCAN single point with electric field gradients (8 atoms, 4,375 k-points): 15 s on 16 vCPUs (AMD EPYC).", "r²SCAN single point with electric field gradients (8 atoms, 2,000 k-points): 25 s on 4 vCPUs (AMD EPYC).", "r²SCAN single point (8 atoms, 900 k-points): 19 s on 4 vCPUs (AMD EPYC).", "Together these used 6.9 vCPU-minutes."]}}